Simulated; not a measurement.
{"formula": "AgInGa4", "space_group": "C2/m", "property": "plasma frequency and Fermi velocity", "method": {"name": "r²SCAN", "program": "The DFT code and BoltzTraP2 26.3.1", "known_error": "In our tests on 28 metals, its plasma frequencies missed the measured ones by 13% in the median and were mostly too high, most of all in the magnets Fe and FeSn, at 1.7 and 2.6 times the measured."}, "notes": ["BoltzTraP2 interpolated the bands from 5348 irreducible k-points. The sums over the Fermi surface are at 300 K, without spin–orbit coupling. The plasma frequency is Drude's, unscreened. All electrons are taken to have one mean free path λ, which isn't calculated. Correlations that make electrons heavier are left out."], "values": {"plasma_frequency_eV": 6.28, "rms_fermi_velocity_1e5_m_per_s": 9.25, "resistivity_times_mean_free_path_1e-16_ohm_m2": 12.3, "lowest_plasma_frequency_eV": 5.27, "highest_plasma_frequency_eV": 7.43, "resistivity_times_mean_free_path_along_best_axis_1e-16_ohm_m2": 9.38, "resistivity_times_mean_free_path_along_worst_axis_1e-16_ohm_m2": 16.6}, "structure": {"cell": {"a": 12.872, "b": 5.66, "c": 6.546, "beta": 100.76}, "sites": [["Ag", "4i", 0.0795, 0, 0.3654], ["In", "4i", 0.332, 0, 0.6644], ["Ga", "4g", 0, 0.2655, 0], ["Ga", "4i", 0.2012, 0, 0.0628], ["Ga", "8j", 0.1262, 0.2621, 0.7186]], "relaxed_in": "r²SCAN", "starting_structure": "a calculated one from the Alexandria database"}, "ground_state": {"method": "r²SCAN", "program": "dft", "energy_above_hull_meV_per_atom": 100, "magnetic_order": "none"}, "notes_on_the_results": {"notes": ["The plasma frequency is 7.43 eV along b, 5.93 at 10° from [10−1] and 5.27 at 26° from [101], with a root mean square of 6.28. On their own k-mesh, these sums have 0.34 states per eV and atom at the Fermi level.", "The resistivity times λ is 9.38 × 10⁻¹⁶ Ω m² along b, 13.0 at 10° from [10−1] and 16.6 at 26° from [101], with a harmonic mean of 12.3."]}, "run_times": {"this_property": ["r²SCAN single point with band energies, 13 runs (12 atoms, 192 k-points): from 10 s (bands at 102 k-points) to 84 s (bands at 1,337 k-points) on 16 vCPUs, summing to 7.7 min.", "BoltzTraP2, band interpolation and Boltzmann transport, 4 runs (12 atoms): from 9 s (8 bands, 102 irreducible k-points) to 46 s (8 bands, 2,014 irreducible k-points) on 4 vCPUs (AMD EPYC), summing to 81 s.", "BoltzTraP2, band interpolation and Boltzmann transport (12 atoms, 8 bands, 5,348 irreducible k-points): 74 s on 32 vCPUs (Intel Xeon).", "Together these used 2.8 vCPU-hours."]}}